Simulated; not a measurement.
{"formula": "Y3Cu3Zn8", "space_group": "Immm", "property": "optical response and colour of a metal", "method": {"name": "r²SCAN", "program": "dft", "known_error": "In our tests on 21 metals, its reflectance near 633 nm missed the measured one by 4 percentage points in the median, but by 19 to 28 in copper, TiN and AuAl₂, and in an earlier test by 38 in VN."}, "notes": ["The spectrum is that of independent particles, without local fields or spin–orbit coupling. The free electrons' damping isn't calculated, but taken as 0.1 eV. The transitions between bands are smeared by 0.1 eV, and their lifetimes, which would smooth peaks and dips, are left out.", "A reflectance is a flat surface's at normal incidence, and the colour is that of its mirror reflection in daylight. They and ε are means over polarisations. The film is free-standing and has that mean ε, and the sunlight is AM1.5G. The sphere is far smaller than the wavelength, and a value for a range is a mean over photon energy.", "r²SCAN puts the filled d bands of Cu too high, so any transitions from them begin too low, in a true metal by some tenths of an eV.", "The lowest plasmon is taken as the first energy at which ε₁ rises through zero with an ε₂ under 2, or under 5 if that zero is sharp. The strongest peak of energy loss can lie far higher. Over 8 eV ε₁ often grazes zero, so the plasmon can be many eV wide, and another zero could have counted. Its energy hasn't been tested against measurement."], "values": {"unscreened_plasma_energy_of_free_electrons_eV": 3.81, "least_unscreened_plasma_energy_over_polarisations_eV": 3.36, "polarisation_of_plasmon_and_onset": "along a", "lowest_plasmon_eV": 13.34, "interband_onset_eV": null, "reflectance_percent": {"450 nm": 53, "550 nm": 61, "633 nm": 70, "650 nm": 70}, "permittivity_at_633_nm": {"ε1": -13, "ε2": 17}, "interband_ε2": {"0.5 eV": 90, "0.75 eV": 67, "1 eV": 47, "1.25 eV": 37, "1.5 eV": 27, "2 eV": 16, "3 eV": 8.6, "5 eV": 7.5}, "plasmonic_quality_−ε1/ε2_at_633_nm": 0.74, "colour_CIELAB": {"L*": 83, "a*": 3, "b*": 9, "C*": 10}, "sunlight_absorbed_by_an_opaque_piece_percent": 33, "daylight_through_a_10_nm_film_percent": 31, "width_of_hyperbolic_range_eV": 0.0, "absorption_of_a_small_sphere_in_water_um2_per_um3": {"400 to 700 nm": 23, "700 to 1350 nm": 3.8}, "mean_interband_ε2_from_800_to_2500_nm": 50}, "structure": {"cell": {"a": 4.302, "b": 8.681, "c": 12.635}, "sites": [["Y", "2a", 0, 0, 0], ["Y", "4i", 0, 0, 0.2975], ["Cu", "2d", 0.5, 0, 0.5], ["Cu", "4h", 0, 0.1793, 0.5], ["Zn", "8l", 0, 0.2881, 0.1271], ["Zn", "8l", 0, 0.3562, 0.3413]], "relaxed_in": "r²SCAN", "starting_structure": "a calculated one from the Alexandria database"}, "ground_state": {"method": "r²SCAN", "program": "dft", "energy_above_hull_meV_per_atom": 46, "magnetic_order": "none"}, "notes_on_the_results": {"notes": ["The free electrons' plasma energy is 3.81 eV (4.4 along a, 3.4 along b and 3.6 along c). The plasmon is given for light polarised along a, where the crystal conducts best. That polarisation's ε₁ first rises through zero at 2.97 eV, but with an ε₂ of 8.2 that is too damped to count as a plasmon. The lowest zero that is sharp, or has little loss, is the plasmon at 13.34 eV.", "For light polarised along a, the ε₂ of the transitions between bands is already over 1 at 0.3 eV, the lowest energy that is looked at, so no onset is given. A clear window, in which it stays under 1 just above the plasmon, is looked for only where the plasmon lies under 5 eV.", "At 633 nm, depending on the polarisation, it reflects 71% along a, 68% along b and 71% along c, a contrast of 3 points.", "The absorption of a small sphere of it in water has no strong, clear peak between 0.5 and 5 eV, but rises to 71 μm² per μm³ by 5 eV. The sphere's plasmon needs ε₁ near −3.5 and a small ε₂.", "From 2.97 eV to 4.32 eV, ε₁ is negative for one polarisation and positive for another. But to count as hyperbolic it has to be larger in size than ε₂ in both, and no such range is 0.05 eV wide. Within that stretch it comes nearest at 3.76 eV, where ε is 2.9 + 9.3i along a, −3.5 + 6.8i along b and 0.14 + 8.6i along c."]}, "run_times": {"this_property": ["r²SCAN single point with independent-particle optics (14 atoms, 288 k-points, 144-point k-mesh for the optics, 181 bands, k·p interpolation between the k-points): 3.0 min on 4 vCPUs (Intel Xeon)."]}}